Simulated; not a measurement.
{"formula": "P4ON6", "space_group": "Pnnm", "property": "band gap", "method": {"name": "HSE06, without phonons or spin–orbit coupling, but for the values that name the coupling", "program": "dft"}, "notes": ["HSE06's band edges were sought on its k-mesh, at points where the ground state's bands lie at or near their edges, and where its own levels pointed to a narrower gap. So a place that symmetry doesn't fix is usually taken from those bands, and is only rough.", "Coordinates of k are in the reciprocal axes of the conventional cell."], "values": {"band_gap_eV": 6.02, "gap_type": "indirect", "valence_top_at": "zone-boundary point k = (0, 0, 0.5)", "conduction_bottom_at": "near k = (0.4, 0.33, 0)", "least_direct_gap_eV": 6.34, "least_direct_gap_at": "near k = (0.42, 0.37, 0.03)", "band_gap_with_spin_orbit_eV": 6.01}, "structure": {"cell": {"a": 6.115, "b": 6.859, "c": 6.839}, "sites": [["P", "4e", 0, 0, 0.1859], ["P", "4g", 0.2057, 0.36, 0], ["O", "2c", 0, 0.5, 0], ["N", "4g", 0.1022, 0.137, 0], ["N", "8h", 0.1754, 0.8794, 0.2987]], "relaxed_in": "r²SCAN", "starting_structure": "a calculated one from the Materials Project"}, "ground_state": {"method": "r²SCAN", "program": "dft", "energy_above_hull_meV_per_atom": 0, "band_gap_eV": 5.12, "magnetic_order": "none"}, "notes_on_the_results": {"notes": ["The gap with spin–orbit coupling is HSE06's, less the 0.01 eV that the coupling takes from the gap in r²SCAN on this structure."], "on_the_method": {"known_error": "In our tests on 19 crystals other than halides to which it gave over 6 eV, HSE06 missed the measured gap, mostly an edge of absorption, by 0.65 eV on average, and was usually too narrow."}}, "run_times": {"this_property": ["HSE06 single point with band energies (22 atoms, 3×3×3 k-mesh, bands at 7 k-points): 47 s on 16 vCPUs (AMD EPYC).", "r²SCAN+SOC single point with band energies (22 atoms, 36 k-points, with a search for the band edges): 3.6 min on 16 vCPUs (AMD EPYC).", "Together these used 71 vCPU-minutes.", "Of these, the runs added for a study of the band edges with spin–orbit coupling used 58 vCPU-minutes."]}}